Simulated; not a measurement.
{"formula": "GaP3O9", "space_group": "P2_1/c", "property": "lattice thermal conductivity", "of": {"temperature_K": 300}, "method": {"name": "the phonons' Boltzmann equation with three-phonon, four-phonon and isotope scattering, and wave-like tunnelling between branches, on forces from r²SCAN", "program": "The DFT code, phono3py 4.13 and FourPhonon 1.3, with our own scripts for the force constants", "known_error": "Our test against measurement left out runs that failed such a check."}, "notes": ["The crystal is taken as perfectly ordered, and any mixing of its elements on one kind of site, as in a solid solution, would usually lower the conductivity, and greatly if their masses differ widely.", "An element's sites are numbered in the order in which the structure lists them.", "Wavevectors q are in the reciprocal axes of the conventional cell.", "The remaining notes are on the crystal's structure and ground state.", "The gap in r²SCAN is typically 20 to 30% too narrow, by our tests."], "caution": "Some of these results are doubtful; see the notes after them.", "structure": {"cell": {"a": 6.204, "b": 15.243, "c": 8.303, "beta": 105.77}, "sites": [["Ga", "4e", 0.1179, 0.1377, 0.3779], ["P", "4e", 0.149, 0.0444, 0.7208], ["P", "4e", 0.2043, 0.1615, 0.0171], ["P", "4e", 0.413, 0.613, 0.207], ["O", "4e", 0.055, 0.0111, 0.34], ["O", "4e", 0.0635, 0.1535, 0.1356], ["O", "4e", 0.1609, 0.0748, 0.9057], ["O", "4e", 0.1745, 0.1221, 0.6188], ["O", "4e", 0.1801, 0.2385, 0.9052], ["O", "4e", 0.1967, 0.6599, 0.1425], ["O", "4e", 0.3702, 0.5142, 0.2545], ["O", "4e", 0.432, 0.1123, 0.4016], ["O", "4e", 0.4641, 0.1531, 0.1141]], "relaxed_in": "r²SCAN", "starting_structure": "a calculated one from the Materials Cloud three-dimensional crystals database, as copied in the data set Massive Atomic Diversity"}, "values": {"conductivity_W_per_m_K": null}, "ground_state": {"method": "r²SCAN", "program": "dft", "energy_above_hull_meV_per_atom": 0, "magnetic_order": "none"}, "notes_on_the_results": {"notes": ["The conductivity isn't settled, since the mesh of phonons is too coarse for it.", "The solution itself came to 2.01 W/(m K), as a mean over directions. That and the figures below may be far off, and count as no values. The force constants were fitted to the forces in 70 randomly displaced supercells, with Born charges found by perturbation theory with r²SCAN.", "By direction, the solution came to 1.83 W/(m K) along a, 1.78 along b and 2.36 along c, and its principal values are 1.78, 1.82 and 2.44. The lowest lies along b.", "The heat capacity is 1.75 MJ/(m³ K). In displacements as large as classical thermal motion's, the cubic forces are 12% of the harmonic ones. The strongest bonds set that figure, which says little of a loosely held atom. Over all the modes, most of which carry little heat, the phonons' widths are on average 2.9% of their frequencies, and would be 1.6% without four-phonon scattering. Four-phonon collisions make 28% of the scattering of those that carry the heat.", "Half of the heat is carried by phonons below 57 cm⁻¹, and nine tenths below 206, in a spectrum that reaches 1359 and whose widest gap runs from 807 to 904. Half is carried by free paths of over 9.1 nm, in modes that hold 0.94% of the heat capacity. Half is carried by phonons that are faster than 2.7 km/s, and half by those that live longer than 3.8 ps. These medians follow whichever modes still carry the heat, so more scattering can raise them.", "By frequency, in steps of 50 cm⁻¹ from zero, the shares of the heat are 42, 25, 16, 7, 3, 2 and 1%, with 4% above 350. By branch, counted from the lowest at each wavevector, the first 6 carry 13, 23, 9, 10, 3 and 2%, and the other 150 together 40%.", "These are the 8 modes with the largest shares of the heat on this mesh of 75 wavevectors, each with its number of equivalent wavevectors, its frequency, speed and lifetime, and their joint share: branch 2 at q = (0, 1/3, 0), ×2, 31 cm⁻¹, 4.0 km/s, 50 ps, 11.4%; branch 2 at q = (0, 0, 1/5), ×2, 35 cm⁻¹, 3.8 km/s, 30 ps, 6.8%; branch 4 at q = (0, 0, 1/5), ×2, 52 cm⁻¹, 5.5 km/s, 12 ps, 5.7%; branch 1 at q = (0, 0, 1/5), ×2, 29 cm⁻¹, 3.5 km/s, 21 ps, 4.0%; branch 1 at q = (1/5, 0, 0), ×2, 37 cm⁻¹, 3.0 km/s, 17 ps, 3.2%; branch 3 at q = (0, 1/3, 1/5), ×4, 42 cm⁻¹, 3.4 km/s, 9.4 ps, 3.0%; branch 1 at q = (0, 1/3, 0), ×2, 24 cm⁻¹, 3.2 km/s, 16 ps, 2.2%; branch 3 at q = (0, 1/3, 0), ×2, 41 cm⁻¹, 3.3 km/s, 13 ps, 1.9%. The modes nearest Γ also stand for the longer waves that the mesh misses, so their shares, and those of the lowest frequencies, depend on the mesh. The four-phonon rates are sampled at random, so the lifetime and share of a mode that is scattered mostly that way can be far off.", "It would be 50% higher without four-phonon scattering, the same with one isotope of each element, and the same by relaxation times, which treat every collision as resisting the flow. Tunnelling between modes gives 23% of it, or 0.46 W/(m K), which is left out of the shares of the heat above. Our own correction for the longest sound waves, which phono3py's mesh samples poorly, gives 13% of the conductivity. In grains of 100 nm, whose walls scatter every phonon, it is 1.63 W/(m K), or 81% as much. That includes 0.46 W/(m K) of tunnelling, which was calculated again with the walls' scattering added to the modes' widths. Of the heat in those grains, tunnelling aside, half is carried below 85 cm⁻¹ and nine tenths below 254, and the lowest three branches carry 33%. With tunnelling, the conductivity within such a grain is 1.66 W/(m K) along a, 1.28 along b and 1.89 along c. Tunnelling isn't calculated again for the mean values without four-phonon scattering and with one isotope of each element, but is held at 0.46 W/(m K).", "By the fitted force constants, the lowest optical mode at Γ is 54 cm⁻¹, with 60% of its kinetic energy on O (16% on O3), 20% on P and 19% on Ga; and the lowest mode of the waves that double the cell, at q = (1/2, 0, 0), is 29 cm⁻¹, with 70% of its kinetic energy on O (17% on O3 and 16% on O7), 17% on P and 13% on Ga. Under 40 cm⁻¹ the fit can be off by tens of cm⁻¹, and can hide a weak instability. A mode can be low because its atoms are heavy, so these shares needn't show which atom is held most loosely.", "The widths and the four-phonon share may be too high, and the conductivity too low, since the crystal has stiff bonds, with phonons up to 1359 cm⁻¹, and where such bonds swing, as in a molecular ion, this method can overstate four-phonon scattering.", "A separate calculation of its harmonic spectrum, by frozen waves, found no imaginary mode at its own wavevectors."]}, "run_times": {"this_property": ["Drawing of randomly displaced supercells: 9 s on 4 vCPUs (AMD EPYC).", "r²SCAN single point, 74 runs: from 11 s (208 atoms, 1 k-point) to 1.7 min (260 atoms, 2 k-points) on 16 vCPUs, summing to 51 min.", "r²SCAN DFPT permittivity and Born charges with their ground state (52 atoms, 12 k-points, further k-points of its own for the field's response): 74 s on 16 vCPUs (Intel Xeon).", "phono3py and FourPhonon, phonon Boltzmann transport with three-phonon scattering and randomly sampled four-phonon processes, after a fit of force constants to given forces (52 atoms, 75 three-phonon q-points): 27 min on 16 vCPUs (AMD EPYC).", "Together these used 21 vCPU-hours."]}}